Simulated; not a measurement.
{"formula": "Bi2Mo2O9", "space_group": "P2_1/c", "property": "relaxed structure and ground state", "method": {"name": "MS2", "program": "VASP 6.6.1", "in_general": "The crystal is relaxed with density functional theory in VASP, a plane-wave PAW code, using MS2, a meta-GGA functional, with spin. DFT starts from a learned potential's guess (PET-MAD or PET-OMat) where that lies near the starting structure, and from the starting structure too where the guess goes far. A few collinear magnetic orders are tried wherever a moment survives, and the relaxation keeps the starting symmetry unless such an order lowers it. All this is at 0 K, for perfectly ordered crystals, without zero-point energy, spin–orbit coupling, a Hubbard U or long-range dispersion forces. VASP gives the energies, forces and stresses, and our own optimiser moves the atoms and the cell, with the stress corrected for the finite cutoff. In our tests, runs on one structure settled in states up to 0.17 eV per atom apart, and volumes were up to 8% too small.", "caveats": ["Spin–orbit coupling, which is left out, may narrow this gap. In our tests on 266 insulators with bismuth, pooled over methods from PBE and r²SCAN to hybrids and G₀W₀, it took 0.45 eV off the gap in the median, and up to 1.7."]}, "values": {"volume_Å3_per_atom": 14.69, "density_g_per_cm3": 6.55, "formation_energy_eV_per_atom": -1.727, "band_gap_eV": 2.78, "least_direct_gap_eV": 2.82, "magnetic_order": "none"}, "structure": {"cell": {"a": 11.83, "b": 10.807, "c": 16.777, "beta": 134.56}, "sites": [["Bi", "4e", 0.0028, 0.1227, 0.2435], ["Bi", "4e", 0.3387, 0.6224, 0.2529], ["Bi", "4e", 0.3461, 0.6234, 0.6034], ["Bi", "4e", 0.3549, 0.1207, 0.5989], ["Mo", "4e", 0.0049, 0.6253, 0.9215], ["Mo", "4e", 0.0067, 0.6296, 0.5892], ["Mo", "4e", 0.3273, 0.6233, 0.917], ["Mo", "4e", 0.3366, 0.1317, 0.9199], ["O", "4e", 0.0828, 0.2417, 0.6803], ["O", "4e", 0.0851, 0.507, 0.9003], ["O", "4e", 0.0953, 0.009, 0.9078], ["O", "4e", 0.0997, 0.7445, 0.6966], ["O", "4e", 0.137, 0.2083, 0.0365], ["O", "4e", 0.1488, 0.0527, 0.5983], ["O", "4e", 0.1558, 0.5642, 0.601], ["O", "4e", 0.1691, 0.6889, 0.0581], ["O", "4e", 0.206, 0.5142, 0.807], ["O", "4e", 0.2151, 0.2529, 0.8989], ["O", "4e", 0.218, 0.7446, 0.9098], ["O", "4e", 0.2232, 0.0114, 0.8199], ["O", "4e", 0.4299, 0.5446, 0.0434], ["O", "4e", 0.4437, 0.0646, 0.0552], ["O", "4e", 0.4552, 0.6937, 0.9075], ["O", "4e", 0.4574, 0.1876, 0.903], ["O", "4e", 0.4687, 0.737, 0.7533], ["O", "4e", 0.4735, 0.0071, 0.7477]], "relaxed_in": "MS2", "starting_structure": "a measured one from the Crystallography Open Database", "before_relaxation": {"space_group": "P2_1/c", "cell": {"a": 11.899, "b": 10.813, "c": 16.86, "beta": 134.76}, "sites": [["Bi", "4e", 0.0027, 0.1232, 0.2441], ["Bi", "4e", 0.3408, 0.6228, 0.253], ["Bi", "4e", 0.345, 0.6229, 0.6033], ["Bi", "4e", 0.3566, 0.1209, 0.6002], ["Mo", "4e", 0.0053, 0.625, 0.9216], ["Mo", "4e", 0.0079, 0.6272, 0.5893], ["Mo", "4e", 0.3301, 0.623, 0.9173], ["Mo", "4e", 0.3365, 0.1321, 0.9209], ["O", "4e", 0.075, 0.241, 0.674], ["O", "4e", 0.079, 0.505, 0.899], ["O", "4e", 0.091, 0.006, 0.907], ["O", "4e", 0.098, 0.74, 0.694], ["O", "4e", 0.137, 0.2, 0.038], ["O", "4e", 0.143, 0.056, 0.595], ["O", "4e", 0.158, 0.563, 0.605], ["O", "4e", 0.168, 0.687, 0.056], ["O", "4e", 0.211, 0.512, 0.808], ["O", "4e", 0.214, 0.249, 0.899], ["O", "4e", 0.22, 0.743, 0.909], ["O", "4e", 0.227, 0.011, 0.823], ["O", "4e", 0.432, 0.546, 0.044], ["O", "4e", 0.436, 0.066, 0.053], ["O", "4e", 0.449, 0.692, 0.903], ["O", "4e", 0.453, 0.187, 0.903], ["O", "4e", 0.467, 0.739, 0.752], ["O", "4e", 0.472, 0.007, 0.745]]}}, "measured": ["The calculation began from the structure of COD 1529758 (Chen and Sleight, Journal of Solid State Chemistry, 1986)."], "notes_on_the_results": {"notes": ["Relaxed Bi₂Mo₂O₉: space group P2_1/c, 104 atoms in the primitive cell, 14.69 Å³ per atom, 6.55 g/cm³", "Neighbours: Bi1 has 8 O at 2.35 to 2.53 Å [BiO₈ square antiprism]. Bi2 and Bi3 have 8 O at 2.16 to 2.82 Å. Bi4 has 8 O at 2.19 to 2.88 Å. Mo1, Mo2, Mo3 and Mo4 have 4 O at 1.74 to 1.80 Å [MoO₄ tetrahedron, angles 105 to 117°]. O1, O7, O9, O13 and O16 have 1 Mo at 1.75 to 1.78 Å and 1 Bi at 2.31 to 2.50 Å (Mo–O–Bi 133 to 143°). O2, O3, O10, O11, O14 and O15 have 1 Mo at 1.77 to 1.80 Å and 2 Bi (1 at 2.38 to 2.50 and 1 at 2.72 to 2.88 Å). O4, O6, O8 and O12 have 1 Mo at 1.77 to 1.80 Å and 2 Bi at 2.45 to 2.72 Å. O5 has 1 Mo at 1.74 Å and 1 Bi at 2.71 Å (Mo–O–Bi 131°). O17 and O18 have 3 Bi at 2.16 to 2.21 Å. The shortest Bi–Bi distance is 3.56 Å, Bi–Mo 3.78 Å and Mo–Mo 3.83 Å.", "Formation energy: −1.727 eV per atom, from rhombohedral Bi (space group R-3m), bcc Mo (space group Im-3m) and O₂ molecules.", "Magnetism: no moments survive from a start with parallel spins.", "Band gap (MS2): 2.78 eV, indirect, from the zone-boundary point k = (0, 0, 0.5) to a point near k = (0.5, 0, −0.33). The least direct gap is 2.82 eV, at a point near k = (0.15, 0, 0.2). Spin–orbit coupling, which is left out, may narrow this gap. In our tests on 266 insulators with bismuth, pooled over methods from PBE and r²SCAN to hybrids and G₀W₀, it took 0.45 eV off the gap in the median, and up to 1.7. Here k is in the reciprocal axes of the conventional cell."]}, "run_times": {"this_calculation": ["The learned potential PET-MAD, first guess at the structure, which DFT may not use (104 atoms): 50 s on 4 vCPUs (AMD EPYC).", "VASP, MS2 single point (104 atoms, 4 k-points, spin-polarised, light settings): 1.7 h on 16 vCPUs (AMD EPYC).", "VASP, MS2 single point (104 atoms, 3×3×3 k-mesh): 76 min on 32 vCPUs (AMD EPYC).", "The learned potential PET-OMat, finite-difference Hessian to precondition DFT's relaxation (104 atoms): 70 s on 4 vCPUs (AMD EPYC).", "VASP, MS2 relaxation (104 atoms, 4 k-points, 4 steps): 2.5 h on 32 vCPUs (AMD EPYC).", "VASP, MS2 single point with band energies (104 atoms, 8 k-points, bands at 108 k-points): 8.3 h on 32 vCPUs (AMD EPYC).", "Together these used 415 vCPU-hours."]}}